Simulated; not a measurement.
{"formula": "RuGa2", "space_group": "Fddd", "property": "point defect", "of": {"defect": "Ge on Ga's site"}, "method": {"name": "r²SCAN supercell at one k-point, searched from several starting structures in PBEsol, corrected for its size, and set against HSE06's band edges", "program": "VASP 6.6.1, with our DFT code for the band edges and the permittivity, and pydefect 0.10.1 for the correction", "known_error": "Twenty donors' levels were 0.15 eV from measured ones on average, but the seven deeper than 0.1 eV were 0.4 off and the worst 1.4; formation energies were 0.5 eV off for Schottky and Frenkel pairs, nearly all in halides, and a like calculation of neutral oxygen vacancies was 0.8 eV off."}, "notes": ["Charges from +1 to −1 were calculated, in a supercell of 48 atoms whose images lie 9.5 Å apart. There, at one mean-value k-point, away from Γ, VASP relaxed eight defect structures with PBEsol, and then, with r²SCAN, the best at each charge that the defect held. A relaxation stops, often at its first step in the second functional, once it is predicted to gain under 4 meV more in the first or 8 meV in the second, and that gain is counted. One that runs out of steps may have up to 50 meV left. The size correction (after Kumagai and Oba) uses a static permittivity of 39 to 95 by axis.", "Only the nearest neighbours are listed, so longer bonds may be left out.", "The remaining notes are on the crystal's structure and ground state.", "In an intermetallic compound, boride, carbide or silicide of a transition metal, the gap in r²SCAN can be too wide as well as too narrow."], "caution": "Some of these results are doubtful; see the notes after them.", "values": {"host_band_gap_eV": 0.58, "stable_charges": [1, 0], "transition_levels": [{"charges": "+1/0", "above_valence_band_eV": 0.58, "below_conduction_band_eV": 0.01, "kind": "shallow donor"}], "formation_energy_with_fermi_level_at_valence_band_top_eV": {"+1": 0.19, "0": 0.77}, "formation_energy_with_fermi_level_in_mid_gap_eV": 0.49, "growth_for_these_energies": {"favours_the_defect": "most", "chemical_potentials_from_elements_at_0_K_eV": {"Ge": -0.03, "Ga": -0.27}, "in_equilibrium_with": ["solid RuGa₃ from the Materials Project", "solid Ru₂Ge₃ from the Materials Project"]}}, "structure": {"origin_choice": 2, "cell": {"a": 4.726, "b": 8.186, "c": 8.682}, "sites": [["Ru", "8a", 0.125, 0.125, 0.125], ["Ga", "16f", 0.125, 0.4556, 0.125]], "relaxed_in": "r²SCAN", "starting_structure": "a calculated one from the Materials Project"}, "ground_state": {"method": "r²SCAN", "program": "our DFT code", "energy_above_hull_meV_per_atom": 0, "magnetic_order": "none"}, "notes_on_the_results": {"notes": ["Aligned by the mean electrostatic potential, HSE06's valence-band top lies 0.12 eV below r²SCAN's, and its conduction-band bottom 0.19 eV above r²SCAN's, whose gap is 0.28 eV with the supercell's settings. Unless it is said below, a deep level stays put while those edges move, so its depth changes by that edge's shift.", "The level (+1/0) is shallow: no deeper state of its electron was found by a search that began in PBEsol, and a hydrogen-like model with a calculated band mass of 2.3 free-electron masses binds it by under 0.01 eV.", "At a charge of +1, it has 5 Ru at 2.52 to 2.73 Å and 5 Ga at 2.60 to 2.81 Å, where Ga had 5 Ru at 2.56 to 2.74 Å and 5 Ga at 2.58 to 2.77 Å.", "This method can miss carriers that trap themselves on low-spin Co in its oxides, so it may miss one on Ru here, and a shallow level may in truth be deep. At a charge of −1 the extra electrons spread widely from each of the search's usual starting structures that settled in PBEsol, whose conduction band lies too low. So four distorted starting structures were relaxed again at a k-point where that band lies 0.18 eV higher. None gave a settled structure with those electrons localised in the gap. A DX centre isn't ruled out."]}, "run_times": {"this_property": ["Our DFT code, r²SCAN single point (6 atoms, 5×5×5 k-mesh): 5 s on 4 vCPUs (AMD EPYC).", "Our DFT code, HSE06 single point with band energies (6 atoms, 6×6×6 k-mesh, bands at 5 k-points): 66 s on 16 vCPUs (AMD EPYC).", "Our DFT code, r²SCAN single point with band energies (6 atoms, 6×6×6 k-mesh, bands at 4 k-points): 6 s on 4 vCPUs (AMD EPYC).", "Our DFT code, r²SCAN DFPT Γ-point phonons, permittivity and Born charges with their ground state (6 atoms, 256 k-points, 11×11×11 k-mesh for the density and further k-points of its own for the field's response): 62 s on 16 vCPUs (AMD EPYC).", "pydefect, finite-size charge corrections, 7 runs: 2 to 3 s each on 4 vCPUs (AMD EPYC), summing to 19 s.", "Its runs, timed or not, include those on the perfect crystal, and any on an element, but not those behind its hull of competing phases."]}}